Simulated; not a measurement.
{"formula": "Ho2O2Se", "space_group": "P-3m1", "property": "quasiparticle band gap", "method": {"name": "G₀W₀ from r²SCAN, without phonons or spin–orbit coupling", "program": "our DFT code", "known_error": "In our tests on six semiconductors with 4f electrons in the core, G₀W₀ from r²SCAN missed the measured optical gap by up to 0.5 eV, either way."}, "notes": ["The 4f electrons of Ho are held in the core, so this is the gap between the other bands, and any 4f level inside it is missed. There is no harder PAW file with that core, so every run has the usual one for Ho.", "Excitons absorb light below this gap: by some tens of meV in a covalent semiconductor, by up to several tenths of an eV in an oxide, and by 1 to 4 eV where molecular ions or separate groups, such as NO₂⁻ or VO₄³⁻, hold them.", "Our DFT code gives the quasiparticle levels, and our own scripts extrapolate them in plane waves and k-points and interpolate them onto a denser mesh of k-points.", "The remaining notes are on the crystal's structure and ground state.", "Ho is calculated as trivalent, with its 4f electrons held in the core, so their moment and levels are left out. Its PAW file is pslibrary's, regenerated with an added f projector that was set by agreement with VASP."], "structure": {"cell": {"a": 3.8, "c": 6.754}, "sites": [["Ho", "2d", "1/3", "2/3", 0.2915], ["O", "2d", "1/3", "2/3", 0.6253], ["Se", "1a", 0, 0, 0]], "relaxed_in": "r²SCAN", "starting_structure": "a measured one from the Crystallography Open Database"}, "values": {"band_gap_eV": 3.81, "gap_type": "indirect", "valence_top_at": "A", "conduction_bottom_at": "Γ", "least_direct_gap_eV": 3.9, "least_direct_gap_at": "Γ", "numerical_error_eV": 0.06, "quasiparticle_weight_at_valence_top": 0.81, "quasiparticle_weight_at_conduction_bottom": 0.84, "gap_between_the_same_states_in_r²SCAN_eV": 2.67, "gap_between_the_same_states_with_bare_exchange_eV": 9.1}, "ground_state": {"method": "r²SCAN", "program": "our DFT code", "energy_above_hull_meV_per_atom": 0, "band_gap_eV": 2.53, "magnetic_order_without_4f_moments": "none"}, "notes_on_the_results": {"notes": ["In r²SCAN the conduction-band bottom lies elsewhere, at K. G₀W₀ puts the band there 0.10 eV above its own bottom.", "On 144 k-points, with the screening and the empty bands cut off at 100 eV, G₀W₀'s gap is an unconverged 3.51 eV. Extrapolating the mesh, from 64 and 144 points, changes that by 0.00 eV. Extrapolating the basis, by runs with harder PAW files and cutoffs of up to 400 eV on a coarser mesh, and by a remainder that is fitted to higher cutoffs in small cells, changes it by +0.30 eV. The numerical error is about ±0.06 eV, mostly from the basis.", "The remaining notes are on the crystal's structure and ground state.", "An estimate puts this formula's other structure higher. It rests on a stored DFT result in VASP's r²SCAN+rVV10, shifted by a fit to the scale of our DFT code's r²SCAN. Only the shift depends on a structure that a learned potential relaxed."]}, "run_times": {"this_property": ["Our DFT code, G₀W₀@r²SCAN quasiparticle energies with their ground state, 6 runs (5 atoms): from 6 s (2×2×2 k-mesh, 217 bands, 100 eV screening cutoff) to 69 s (2×2×2 k-mesh, 1,560 bands, 400 eV screening cutoff) on 4 vCPUs, summing to 2.5 min.", "Our DFT code, r²SCAN single point with band energies (5 atoms, 144 k-points, bands at 26 k-points): 7 s on 4 vCPUs (Intel Xeon).", "Together these used 11 vCPU-minutes."]}}